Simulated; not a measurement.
{"formula": "Zr2Ag2GeSiAs2", "space_group": "P-4m2", "property": "plasma frequency and Fermi velocity", "method": {"name": "r²SCAN", "program": "The DFT code and BoltzTraP2 26.3.1", "known_error": "In our tests on 28 metals, its plasma frequencies missed the measured ones by 13% in the median and were mostly too high, most of all in the magnets Fe and FeSn, at 1.7 and 2.6 times the measured."}, "notes": ["BoltzTraP2 interpolated the bands from 2223 irreducible k-points. The sums over the Fermi surface are at 300 K, without spin–orbit coupling. The plasma frequency is Drude's, unscreened. All electrons are taken to have one mean free path λ, which isn't calculated. Correlations that make electrons heavier are left out."], "structure": {"cell": {"a": 3.764, "c": 10.287}, "sites": [["Zr", "2g", 0, 0.5, 0.2906], ["Ag", "1a", 0, 0, 0], ["Ag", "1b", 0.5, 0.5, 0], ["Ge", "1c", 0.5, 0.5, 0.5], ["Si", "1d", 0, 0, 0.5], ["As", "2g", 0, 0.5, 0.7966]], "relaxed_in": "r²SCAN", "starting_structure": "a calculated one from the Open Quantum Materials Database"}, "values": {"plasma_frequency_eV": 3.65, "rms_fermi_velocity_1e5_m_per_s": 7.24, "resistivity_times_mean_free_path_1e-16_ohm_m2": 28.5, "lowest_plasma_frequency_eV": 1.67, "highest_plasma_frequency_eV": 4.31, "resistivity_times_mean_free_path_along_best_axis_1e-16_ohm_m2": 21.2, "resistivity_times_mean_free_path_along_worst_axis_1e-16_ohm_m2": 91.8}, "ground_state": {"method": "r²SCAN", "program": "dft", "energy_above_hull_meV_per_atom": 104, "magnetic_order": "none"}, "notes_on_the_results": {"notes": ["The plasma frequency is 4.31 eV in the ab plane and 1.67 along c, with a root mean square of 3.65. On their own k-mesh, these sums have 0.18 states per eV and atom at the Fermi level.", "The resistivity times λ is 21.2 × 10⁻¹⁶ Ω m² in the ab plane and 91.8 along c, with a harmonic mean of 28.5."]}, "run_times": {"this_property": ["r²SCAN single point with band energies, 2 runs (8 atoms, 324 k-points): 21 s (bands at 60 k-points) and 35 s (bands at 164 k-points) on 4 vCPUs (Intel Xeon).", "r²SCAN single point with band energies, 8 runs (8 atoms, 324 k-points): from 12 s (bands at 355 k-points) to 33 s (bands at 910 k-points) on 16 vCPUs (AMD EPYC), summing to 2.8 min.", "BoltzTraP2, band interpolation and Boltzmann transport, 5 runs (8 atoms): from 4 s (3 bands, 60 irreducible k-points) to 36 s (4 bands, 2,223 irreducible k-points) on 4 vCPUs (Intel Xeon), summing to 63 s.", "Together these used 52 vCPU-minutes."]}}